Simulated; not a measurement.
{"formula": "LiTaO3", "space_group": "R3c", "property": "sound speeds, the Debye temperature, and rough estimates of the thermal conductivity", "method": {"name": "Christoffel's equation for sound, starting from the crystal as relaxed in RPBE", "program": "dft", "run_in": "RPBE", "by_quantity": ["Debye temperature, longitudinal speed of sound, transverse speed of sound: RPBE, from the elastic constants"], "in_general": "The elastic constants, from strained cells in the ground state's own method, give the speeds and the Debye temperature. Cahill's model gives the conductivity of a glass, and Slack's formula a rough one for the crystal, with no scattering calculated and the anharmonicity guessed from Poisson's ratio. In our test on 51 measured crystals, with r²SCAN's elastic constants, Slack's was typically off by a factor of 2.6, either way. The ground state's own program gives the stresses. Our own scripts fit the elastic constants to them, and apply the published formulas."}, "values": {"longitudinal_sound_speed_of_a_polycrystal_in_km/s": 5.37, "shear_sound_speed_of_a_polycrystal_in_km/s": 3.19, "Debye_mean_of_the_sound_speeds_in_km/s": 3.53, "highest_sound_speed_in_any_direction_in_km/s": 5.78, "lowest_sound_speed_in_any_direction_in_km/s": 3.02, "acoustic_impedance_of_a_polycrystal_in_MRayl": 37.7, "Debye_temperature_from_the_elastic_constants_in_K": 470, "least_lattice_thermal_conductivity_at_300_K_by_Cahill's_model_in_W/(m_K)": 1.13, "lattice_thermal_conductivity_at_300_K_by_Slack's_formula_in_W/(m_K)": 13.0}, "structure": {"cell": {"a": 5.248, "c": 14.044}, "sites": [["Li", "6a", 0, 0, 0], ["Ta", "6a", 0, 0, 0.218], ["O", "18b", 0.0535, 0.3416, 0.2859]], "relaxed_in": "RPBE", "starting_structure": "a measured one from the Crystallography Open Database"}, "notes_on_the_results": {"notes": ["Sound, from the elastic constants by the DFT code's RPBE: in a polycrystal 5.37 km/s lengthwise and 3.19 in shear, from a bulk modulus of 107 GPa, a shear modulus of 71.3 GPa and a density of 7.02 g/cm³. Its acoustic impedance is 37.7 MRayl.", "The three waves' speeds in km/s are 5.30, 3.30 and 3.02 along a; 5.78, 3.04 and 3.04 along c. Over all directions they range from 3.02 to 5.78.", "Debye temperature: 470 K, from a mean speed of 3.53 km/s, which is over the single crystal's directions and weights the slowest waves most.", "Cahill's model gives 1.13 W/(m K) at 300 K for the conductivity that its lattice would have as a glass, which is roughly the least that it could have.", "Slack's formula gives 13 W/(m K) at 300 K, for 10 atoms in the primitive cell and a Grüneisen parameter of 1.40, which is only guessed from Poisson's ratio, 0.23. No scattering of phonons was calculated."]}, "run_times": {"this_calculation": ["RPBE relaxation in a fixed cell for the elastic constants, 5 runs (10 atoms, 196 k-points): from 6 s (2 steps) to 19 s (6 steps) on 4 vCPUs (AMD EPYC), summing to 79 s."]}}